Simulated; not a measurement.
{"formula": "C6H13Cl2Fe2NO11", "space_group": "Cc", "property": "refractive index and optical absorption", "method": {"name": "r²SCAN+U+rVV10 by independent particles, moved to HSE06's gap, without excitons, local fields, phonons or spin–orbit coupling", "program": "dft", "known_error": "We have no test on magnets, and in our tests on 54 other crystals with direct gaps over 1.2 eV, it missed the refractive index measured below the gap by 3% on average."}, "notes": ["In a magnet one shift for all transitions is crude, and those within an ion's own shell, which colour many such crystals, are missing.", "The onsets share the error of HSE06's gap. In our tests on 44 magnetic insulators of 3d metals, HSE06 missed the measured gap, mostly an edge of absorption, by 0.7 eV on average, and was usually too wide.", "Coordinates of k are in the reciprocal axes of the conventional cell.", "The remaining notes are on the crystal's structure and ground state.", "In our tests on oxides, the gap in r²SCAN with a U missed measured ones by 0.5 eV on average, and was about as often too wide as too narrow.", "r²SCAN+U+rVV10 can choose the wrong magnetic order, or give one to a crystal that really has none."], "structure": {"cell": {"a": 9.024, "b": 14.482, "c": 12.971, "beta": 113}, "sites": [["N", "4a", 0.0027, 0.1112, 0.0004], ["H", "4a", 0.0353, 0.2426, 0.9464], ["H", "4a", -0.0108, 0.0725, 0.9306], ["H", "4a", 0.072, 0.0583, 0.3749], ["H", "4a", 0.1231, 0.1113, 0.0513], ["H", "4a", 0.161, 0.4273, 0.5591], ["H", "4a", 0.1924, 0.323, 0.4045], ["H", "4a", 0.2424, 0.2194, 0.3548], ["H", "4a", 0.2796, 0.3262, 0.3034], ["H", "4a", 0.3285, 0.5516, 0.5856], ["H", "4a", 0.389, 0.4217, 0.8404], ["H", "4a", 0.4469, 0.2588, 0.5464], ["H", "4a", 0.4403, 0.4223, 0.5416], ["H", "4a", 0.3909, 0.4873, 0.6931], ["Fe", "4a", 0.0325, 0.2988, 0.6205], ["Fe", "4a", 0.4083, 0.0395, 0.8999], ["C", "4a", 0.0589, 0.4296, 0.7912], ["C", "4a", 0.1655, 0.1677, 0.7912], ["C", "4a", 0.2804, 0.2906, 0.3778], ["C", "4a", 0.2905, 0.1833, 0.7399], ["C", "4a", 0.3783, 0.0847, 0.2238], ["C", "4a", 0.4462, 0.2916, 0.4706], ["O", "4a", 0.0374, 0.2124, 0.7512], ["O", "4a", 0.0615, 0.3902, 0.5222], ["O", "4a", 0.098, 0.4788, 0.8774], ["O", "4a", 0.1526, 0.3908, 0.755], ["O", "4a", 0.202, 0.1101, 0.8698], ["O", "4a", 0.255, 0.2424, 0.6627], ["O", "4a", 0.2837, 0.0419, 0.2553], ["O", "4a", 0.3356, 0.4881, 0.6107], ["O", "4a", 0.3401, 0.1392, 0.1416], ["O", "4a", 0.4153, 0.1359, 0.7794], ["O", "4a", 0.4649, 0.4668, 0.8345], ["Cl", "4a", 0.344, 0.065, 0.5079], ["Cl", "4a", 0.3815, 0.307, 0.9923]], "relaxed_in": "r²SCAN+U+rVV10 (U = 2.5 eV on Fe)", "starting_structure": "a measured one from the Crystallography Open Database"}, "values": {"refractive_index_at_long_wavelengths": 1.65, "electronic_permittivity": 2.71, "refractive_index_at_589_nm": 1.68, "refractive_index_at_589_nm_by_polarisation": {"along a": 1.65, "along b": 1.7, "perpendicular to the ab plane": 1.7}, "birefringence_at_long_wavelengths": 0.039, "birefringence_at_589_nm": 0.05, "abbe_number": 22, "onset_of_direct_absorption_at_1_per_μm_eV": 3.8, "onset_above_band_gap_eV": 0.09, "onset_of_direct_absorption_at_10_per_μm_eV": 4.21, "direct_absorption_at_589_nm_per_μm": 0, "efficiency_of_an_ideal_solar_cell_0.5_μm_thick_by_direct_absorption_percent": 0.4}, "ground_state": {"method": "r²SCAN+U+rVV10", "program": "dft", "energy_above_hull_meV_per_atom": 101, "magnetic_order": "ferrimagnetic"}, "notes_on_the_results": {"notes": ["Every transition is moved up by 1.00 eV, which makes the least direct gap 3.72 eV, as in HSE06. That is also its band gap, to within 0.02 eV.", "The transition across r²SCAN+U+rVV10's least direct gap, at the zone-boundary point k = (0, 1, 0), is weak: its Kane energy 2|p|²/m is 0.02 eV, as a mean over polarisations. That is summed over the 2 transitions within about 0.03 eV of the lowest. The first transition at that point whose mean Kane energy is 1 eV or more lies 1.57 eV higher.", "Some polarisation reaches 1 per μm at 3.73 eV, and at 4.07 eV all of them do, a spread of 0.33 eV. The first polarisation lies along b and the last nearly perpendicular to the bc plane, 90° apart. In between, the strongest absorption falls back to 1.1 per μm, at 3.79 eV.", "Up to 11 eV, the mean ε₂, smoothed by 0.1 eV, has 5 peaks, of which the lowest in energy and the most prominent are 1.3 at 4.4 eV, 1.8 at 5.0 eV, 1.8 at 9.3 eV and 2.1 at 10.4 eV.", "The remaining notes are on the crystal's structure and ground state.", "Its opposed Fe moments are equal, as in an antiferromagnet, and it counts as ferrimagnetic only because no symmetry relates their sites."]}, "run_times": {"this_property": ["HSE06 single point with band energies (70 atoms, 12 k-points, bands at 5 k-points, spin-polarised): 2.2 min on 32 vCPUs (AMD EPYC).", "r²SCAN+U+rVV10 single point with independent-particle optics (70 atoms, 63 k-points, 354 bands, k·p interpolation between the k-points, spin-polarised): 6.8 min on 16 vCPUs (AMD EPYC).", "r²SCAN+U+rVV10 single point with independent-particle optics (70 atoms, 63 k-points, 1 k-point for the optics, 121 empty bands, spin-polarised): 4.8 min on 16 vCPUs (AMD EPYC).", "Together these used 4.3 vCPU-hours."]}}